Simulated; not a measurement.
{"material": "amorphous Ti₃₄La₈Te₅₈ oxide", "family": "optical oxide films and glasses", "design": {"base": "Te", "second": "Ti", "second_percent": 34, "third": "La", "third_percent": 8, "fourth": null, "fourth_percent": 0}, "nominal_atomic_percent": {"La": 2.7, "O": 66.22, "Te": 19.59, "Ti": 11.49}, "method": "One cell of this glass, which learned potentials quenched from the melt and DFT then relaxed. One cell's values scatter about the glass's. Springs kept the hot anions from pairing. So fast a quench leaves more disorder than a real glass has, and the composition may really crystallise or unmix. VASP then calculated the cells in r²SCAN+rVV10 at one k-point, without spin. A cell counts as relaxed if no force is over 0.15 eV/Å. A learned potential proposes how the ions follow a strain or a field, and directions in which it slides are pinned. That can leave one cell's modulus a fifth too high. The moduli are Voigt's averages, an upper bound. Neighbours are counted within 1.32 times the cation's usual distance to its three nearest anions, and their means are over the cations. The mean bond length averages each kind of bond's median. The formation energy is from the elements' crystals and molecules, whose runs had their own cutoff and k-meshes, with no correction. The electrons' responses are plain r²SCAN's. The spectrum is of independent electrons on a finer mesh, with the empty bands raised by HSE06's shift. Tauc's line is fitted where α is 30,000 to 200,000 per cm, and no gap is given where it ends well below the cells' lowest transitions. The index is at 633 nm, from ε∞ in a finite field, with that spectrum's dispersion.", "check_against_measurements": {"summary": "Against measurements on dense films and bulk glasses of oxides and oxynitrides, this method's mean error, and its root-mean-square error in a change, were: density 1% low and 5% (45 cases); Young's modulus 18% low and 21% (29 cases); index 1% high and 3% (34 cases); dielectric constant κ 3% low and 37% (76 cases); Tauc gap 13% low and 23% (31 cases, and 1 with no value). Over amorphous materials of all sorts, they were 1% high and 2% for 50 bond lengths, and 1% high and 13% for 53 coordination numbers. No formation energy or thermal conductivity was compared.", "properties": {"density": {"bar": "met", "least_change_taken_as_resolved": "12%"}, "Young's modulus": {"bar": "missed, with an error in a change of 21% (23% among films), against a bar of 11% and 64% for predicting no change", "least_change_taken_as_resolved": "26%"}, "refractive index": {"bar": "missed, with an error in a change of 4.1% among films, against a bar of 3.5% and 19% for predicting no change", "least_change_taken_as_resolved": "7%"}, "dielectric constant κ": {"bar": "missed, with an error in a change of 37% (45% among films), against a bar of 15% and 90% for predicting no change", "least_change_taken_as_resolved": "57%"}, "Tauc gap": {"bar": "missed, with an error in a change of 23%, against a bar of 9% and 39% for predicting no change", "least_change_taken_as_resolved": "26%"}, "mean bond length": {"bar": "missed, with an error in a change of 2.7% among films, against a bar of 2% and 22% for predicting no change", "least_change_taken_as_resolved": "4%"}, "mean coordination number": {"bar": "missed, with an error in a change of 13% (15% among films), against a bar of 10% and 69% for predicting no change", "least_change_taken_as_resolved": "17%"}}}, "atoms_in_the_cell": {"La": 2, "O": 67, "Te": 20, "Ti": 12}, "density_g_per_cm3": 5.074, "youngs_modulus_gpa": 54.734, "mean_coordination": 4.588, "mean_bond_length_angstrom": 1.991, "formation_energy_ev_per_atom": -2.012, "static_dielectric_constant": 22.496, "refractive_index": 2.226, "tauc_gap_ev": 3.639, "bulk_modulus_gpa": 42.84, "shear_modulus_gpa": 21.263, "electronic_dielectric_constant": 4.666, "hse06_gap_between_levels_at_gamma_ev": 3.595, "failures": [], "structure_from_the_learned_potential": {"cubic_cell_side_angstrom": 11.332, "positions_angstrom": {"La": [[6.42, 1.983, 0.835], [10.09, 7.592, 1.799]], "O": [[7.738, 0.448, 5.241], [0.376, 0.981, 0.439], [9.034, 2.891, 5.355], [0.749, 1.726, 2.957], [3.779, 3.116, 6.55], [5.097, 9.795, 6.001], [7.978, 8.457, 2.803], [2.774, 5.358, 11.141], [7.817, 3.947, 0.082], [0.487, 5.924, 7.735], [2.196, 2.154, 10.322], [0.853, 6.912, 10.323], [1.292, 6.195, 1.792], [9.507, 8.995, 0.086], [5.036, 6.032, 6.233], [8.682, 0.409, 0.946], [2.434, 5.066, 5.889], [11.308, 9.243, 6.497], [3.17, 8.464, 10.514], [9.104, 9.799, 8.037], [1.288, 1.644, 6.079], [3.866, 7.394, 1.353], [9.547, 7.172, 7.901], [4.45, 3.499, 9.401], [4.04, 7.939, 7.781], [5.846, 10.793, 1.196], [1.437, 10.561, 10.271], [10.55, 0.418, 5.455], [10.216, 4.642, 9.819], [3.648, 0.936, 8.19], [4.101, 10.873, 3.67], [11.226, 8.346, 3.819], [9.337, 5.783, 0.655], [9.986, 2.876, 1.308], [1.0, 8.581, 1.17], [7.288, 1.127, 9.842], [6.261, 1.19, 3.119], [2.273, 7.694, 5.912], [6.101, 1.96, 7.45], [2.097, 4.213, 3.483], [3.303, 2.067, 4.366], [3.136, 1.706, 1.535], [9.94, 11.254, 10.01], [5.955, 6.272, 2.682], [7.668, 3.312, 2.702], [10.716, 4.787, 2.793], [8.908, 1.487, 7.713], [0.411, 0.05, 7.998], [2.124, 10.841, 1.787], [0.208, 3.754, 5.412], [2.632, 10.296, 6.463], [8.603, 5.881, 3.183], [10.747, 10.615, 2.617], [6.344, 5.998, 8.672], [5.459, 9.88, 8.914], [2.376, 8.35, 3.554], [3.812, 11.223, 10.772], [4.816, 8.277, 4.032], [9.14, 1.205, 3.277], [7.894, 5.772, 6.274], [1.686, 10.704, 4.3], [10.86, 2.974, 7.869], [10.544, 6.68, 5.54], [8.156, 3.884, 8.741], [4.953, 3.811, 0.766], [6.08, 2.922, 5.047], [2.908, 5.738, 8.558]], "Te": [[4.596, 4.964, 10.697], [10.048, 5.506, 6.96], [1.207, 5.303, 9.421], [7.307, 7.041, 3.851], [9.258, 10.966, 4.286], [2.879, 2.561, 8.586], [11.209, 10.048, 9.219], [4.816, 1.705, 5.824], [3.357, 10.034, 9.39], [9.54, 8.657, 6.629], [8.397, 10.446, 10.968], [1.061, 7.003, 4.515], [8.444, 5.343, 10.269], [5.692, 8.7, 7.418], [4.095, 6.796, 3.097], [6.41, 4.939, 7.149], [9.565, 2.618, 9.229], [1.012, 4.308, 1.947], [5.946, 10.641, 3.032], [7.232, 0.576, 8.019]], "Ti": [[2.257, 0.734, 0.177], [10.623, 1.194, 1.774], [10.646, 2.345, 6.081], [2.076, 3.413, 5.21], [1.057, 9.717, 2.694], [9.02, 4.3, 1.898], [2.45, 1.008, 3.053], [2.183, 7.434, 0.345], [7.665, 2.279, 4.267], [3.349, 9.571, 4.906], [3.301, 6.358, 6.874], [1.042, 11.127, 6.21]]}}, "structure_relaxed_by_dft": {"cubic_cell_side_angstrom": 11.357, "positions_angstrom": {"La": [[6.422, 2.001, 0.846], [10.191, 7.596, 1.714]], "O": [[7.785, 0.468, 5.231], [0.385, 0.899, 0.461], [9.086, 2.921, 5.324], [0.763, 1.74, 2.969], [3.8, 3.142, 6.527], [5.073, 9.812, 6.095], [8.039, 8.472, 2.663], [2.798, 5.351, 11.182], [7.899, 3.958, 0.132], [0.547, 5.888, 7.759], [2.169, 2.052, 10.307], [0.896, 6.938, 10.34], [1.247, 6.174, 1.758], [9.653, 9.066, 0.02], [5.002, 6.151, 6.23], [8.75, 0.371, 0.942], [2.489, 5.097, 5.852], [11.16, 9.415, 6.522], [3.255, 8.41, 10.553], [8.828, 9.808, 8.045], [1.332, 1.664, 6.095], [3.835, 7.376, 1.443], [9.655, 7.252, 7.972], [4.416, 3.472, 9.47], [3.974, 7.967, 7.799], [5.849, 10.851, 1.209], [1.38, 10.452, 10.37], [10.612, 0.505, 5.437], [10.182, 4.799, 9.607], [3.712, 0.942, 8.193], [4.139, 10.911, 3.699], [11.253, 8.323, 3.813], [9.54, 5.712, 0.578], [10.053, 2.842, 1.282], [1.068, 8.579, 1.217], [7.224, 1.133, 9.912], [6.295, 1.187, 3.135], [2.122, 7.691, 6.01], [6.103, 2.057, 7.469], [2.165, 4.218, 3.435], [3.344, 2.062, 4.358], [3.122, 1.69, 1.5], [9.93, 11.302, 9.976], [5.959, 6.356, 2.714], [7.742, 3.294, 2.699], [10.769, 4.719, 2.816], [8.788, 1.465, 7.766], [0.474, 0.097, 8.075], [2.154, 10.841, 1.825], [0.3, 3.81, 5.365], [2.592, 10.303, 6.49], [8.622, 5.91, 3.061], [10.797, 10.622, 2.671], [6.305, 6.13, 8.634], [5.418, 9.755, 9.006], [2.396, 8.384, 3.648], [3.79, 11.146, 10.794], [4.828, 8.335, 4.087], [9.183, 1.181, 3.282], [7.888, 5.905, 6.303], [1.705, 10.751, 4.323], [10.795, 2.956, 7.808], [10.614, 6.705, 5.601], [8.076, 3.883, 8.824], [4.981, 3.825, 0.75], [6.116, 2.938, 5.038], [2.909, 5.696, 8.6]], "Te": [[4.6, 4.958, 10.706], [10.102, 5.586, 7.065], [1.213, 5.306, 9.485], [7.396, 7.108, 3.773], [9.32, 11.005, 4.335], [2.883, 2.518, 8.614], [11.256, 10.107, 9.258], [4.855, 1.743, 5.837], [3.395, 9.932, 9.415], [9.43, 8.713, 6.685], [8.462, 10.454, 10.979], [1.011, 6.98, 4.578], [8.465, 5.358, 10.32], [5.667, 8.636, 7.442], [4.115, 6.836, 3.197], [6.399, 5.063, 7.125], [9.512, 2.619, 9.168], [1.032, 4.285, 1.942], [5.967, 10.68, 3.035], [7.102, 0.609, 8.099]], "Ti": [[2.267, 0.653, 0.178], [10.628, 1.152, 1.759], [10.729, 2.426, 5.989], [2.153, 3.432, 5.178], [1.088, 9.725, 2.769], [9.097, 4.272, 1.887], [2.449, 1.011, 3.047], [2.21, 7.422, 0.389], [7.704, 2.276, 4.268], [3.365, 9.632, 4.937], [3.231, 6.386, 6.918], [1.026, 11.183, 6.257]]}}, "run_times": ["melt and quench on the learned potential PET-MAD-S 1.6 (with VASP's single points, to correct its pressure), 6 runs (100 to 103 atoms): 4,311 to 7,974 s each on 4 vCPUs (AMD EPYC, Intel Xeon).", "r²SCAN+rVV10 relaxation in VASP, 6 runs (100 to 103 atoms): 629 to 5,669 s each on 16 vCPUs (AMD EPYC, Intel Xeon).", "r²SCAN response to a field in VASP, 4 runs (100 to 101 atoms): 2,897 to 5,255 s each on 16 vCPUs (AMD EPYC).", "r²SCAN+rVV10 force constants in VASP, 4 runs (100 to 101 atoms): 569 to 1,123 s each on 16 vCPUs (AMD EPYC).", "r²SCAN+rVV10 elastic constants in VASP, 6 runs (100 to 103 atoms): 907 to 2,845 s each on 16 vCPUs (AMD EPYC).", "HSE06 levels in VASP, 4 runs (100 to 101 atoms): 261 to 485 s each on 16 vCPUs (AMD EPYC).", "r²SCAN optical spectrum in VASP, 4 runs (100 to 101 atoms): 922 to 1,351 s each on 16 vCPUs (AMD EPYC)."]}